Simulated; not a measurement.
{"formula": "KTmMgBr6", "space_group": "P-31c", "property": "effective masses", "method": {"name": "r²SCAN+rVV10 without spin–orbit coupling or phonons, as the bare bands' conductivity masses, averaged over each edge's carriers at 300 K", "program": "Our DFT code and BoltzTraP2 26.3.1"}, "notes": ["A carrier's mass is the harmonic mean over directions.", "The distance to the next band is the least at one k-point, among the states within 0.1 eV of the edge.", "Real 4f levels, which are left out, can lie within the gap, and then take the place of a band edge.", "The remaining notes are on the crystal's structure and ground state.", "Tm is calculated as trivalent, with its 4f electrons held in the core, so their moment and levels are left out. Its PAW file is pslibrary's, regenerated with an added f projector that was set by agreement with VASP.", "Tm's empty 4f level may really lie below the conduction band, and narrow the gap.", "The gap in r²SCAN+rVV10 is usually too narrow, unless a real 4f level lies inside it."], "caution": "Some of these results are doubtful; see the notes after them.", "values": {"electron_mass_mₑ": 1.9, "electron_masses_by_direction_mₑ": {"in the ab plane": 1.4, "along c": 7.2}, "electron_density_of_states_mass_mₑ": 2.1, "effective_density_of_conduction_states_at_300_K_per_cm3": 7.6e+19, "conduction_bottom_at": "Γ", "distance_to_the_next_conduction_band_eV": 0.0, "hole_mass_mₑ": 4.4, "hole_masses_by_direction_mₑ": {"in the ab plane": 6.8, "along c": 2.5}, "hole_density_of_states_mass_mₑ": 8.5, "effective_density_of_valence_states_at_300_K_per_cm3": 6.2e+20, "valence_top_at": "M", "distance_to_the_next_valence_band_eV": 0.0}, "structure": {"cell": {"a": 7.004, "c": 13.906}, "sites": [["K", "2b", 0, 0, 0], ["Tm", "2c", "1/3", "2/3", 0.25], ["Mg", "2d", "2/3", "1/3", 0.25], ["Br", "12i", 0.008, 0.3732, 0.6377]], "relaxed_in": "r²SCAN+rVV10", "starting_structure": "a calculated one from the Alexandria database"}, "ground_state": {"method": "r²SCAN+rVV10", "program": "our DFT code", "energy_above_hull_meV_per_atom": 15, "magnetic_order_without_4f_moments": "none"}, "notes_on_the_results": {"on_the_method": {"known_error": "We have no test on bands as narrow as its holes', whose masses depend strongly on the functional, and whose real carriers often hop as small polarons."}}, "run_times": {"this_property": ["Our DFT code, r²SCAN+rVV10 single point with band energies, 5 runs (18 atoms, 32 k-points): from 13 s (bands at 17 k-points) to 63 s (bands at 320 k-points) on 16 vCPUs (Intel Xeon), summing to 3.2 min.", "BoltzTraP2, band interpolation and Boltzmann transport (18 atoms, 16 bands, 282 irreducible k-points): 6 s on 4 vCPUs (AMD EPYC).", "Together these used 52 vCPU-minutes."]}}